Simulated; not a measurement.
{"formula": "C8H10ClNO3", "space_group": "P-1", "property": "Bader charges", "method": {"name": "r²SCAN+rVV10, with Bader's analysis of the density", "program": "our DFT code", "known_error": "In our tests on over 100 crystals, our DFT code's and VASP's mean charges of an element differed by 0.01 e in the median, and by about 0.3 e at most, in perchlorates, where our DFT code's match a calculation with all the electrons."}, "notes": ["Sites are numbered by element in the order of the structure's list, and are given only where an element's atoms differ by 0.05 e or more.", "A Bader charge is not an oxidation state: in a salt it's usually smaller, and in an alloy it also counts how the atoms share the space.", "Our own script averages the atoms' charges, and gives any maximum of the density on a bond between two like atoms of a non-metal or metalloid to those atoms.", "The remaining notes are on the crystal's structure and ground state.", "In a crystal of molecules, the gap in r²SCAN+rVV10 was typically 35 to 45% narrower than by G₀W₀ in our tests."], "structure": {"cell": {"a": 6.503, "b": 7.968, "c": 9.609, "alpha": 70.55, "beta": 75.28, "gamma": 69.31}, "sites": [["C", "2i", 0.2215, 0.4115, 0.3656], ["C", "2i", 0.2322, 0.6928, 0.9701], ["C", "2i", 0.2278, 0.2357, 0.4569], ["C", "2i", 0.2312, 0.8824, 0.8798], ["C", "2i", 0.227, 0.4502, 0.2119], ["C", "2i", 0.2224, 0.6373, 0.1189], ["C", "2i", 0.2395, 0.3054, 0.1548], ["C", "2i", 0.2456, 0.1323, 0.2508], ["H", "2i", 0.2113, 0.5193, 0.4143], ["H", "2i", 0.2418, 0.6008, 0.9055], ["H", "2i", 0.2233, 0.1967, 0.5764], ["H", "2i", 0.2126, 0.7356, 0.1776], ["H", "2i", 0.2462, 0.9666, 0.4645], ["H", "2i", 0.2473, 0.3257, 0.0365], ["H", "2i", 0.2574, 0.0144, 0.2141], ["H", "2i", 0.2658, 0.1101, 0.8806], ["H", "2i", 0.2858, 0.6455, 0.5879], ["H", "2i", 0.4093, 0.6955, 0.4246], ["O", "2i", 0.2143, 0.935, 0.7472], ["O", "2i", 0.2543, 0.9892, 0.9526], ["O", "2i", 0.2734, 0.739, 0.4921], ["N", "2i", 0.2399, 0.1016, 0.3978], ["Cl", "2i", 0.3307, 0.3565, 0.7513]], "relaxed_in": "r²SCAN+rVV10", "starting_structure": "a measured one from the Crystallography Open Database"}, "values": {"mean_charges_e": {"C": 0.33, "H": 0.32, "O": -1.23, "N": -1.37, "Cl": -0.76}, "charges_of_unlike_sites_e": {"C1": 0.02, "C2": -0.03, "C3": 0.49, "C4": 1.64, "C5": 0.02, "C6": -0.01, "C7": 0.01, "C8": 0.49, "H1": 0.12, "H2": 0.11, "H3": 0.18, "H4": 0.09, "H5": 0.56, "H6": 0.13, "H7": 0.14, "H8": 0.62, "H9": 0.61, "H10": 0.6}, "mean_basin_volumes_Å3": {"C": 9.6, "H": 4.1, "O": 17.8, "N": 13.8, "Cl": 32.0}}, "ground_state": {"method": "r²SCAN+rVV10", "program": "our DFT code", "energy_above_hull_meV_per_atom": 193, "magnetic_order": "none"}, "notes_on_the_results": {"notes": ["The remaining notes are on the crystal's structure and ground state.", "Its volume ends 6% smaller than in the measured structure from which it began. The calculation leaves out thermal and zero-point expansion."]}, "run_times": {"this_property": ["Our DFT code, r²SCAN+rVV10 single point with Bader charges (46 atoms, 100 k-points): 28 s on 16 vCPUs (AMD EPYC)."]}}